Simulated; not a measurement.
{"formula": "Rh5Zn2Sn", "space_group": "I4/mmm", "property": "optical response and colour of a metal", "method": {"name": "r²SCAN", "program": "dft", "known_error": "In our tests on 21 metals, its reflectance near 633 nm missed the measured one by 4 percentage points in the median, but by 19 to 28 in copper, TiN and AuAl₂, and in an earlier test by 38 in VN."}, "notes": ["The spectrum is that of independent particles, without local fields or spin–orbit coupling. The free electrons' damping isn't calculated, but taken as 0.1 eV. The transitions between bands are smeared by 0.1 eV, and their lifetimes, which would smooth peaks and dips, are left out.", "A reflectance is a flat surface's at normal incidence, and the colour is that of its mirror reflection in daylight. They and ε are means over polarisations. The film is free-standing and has that mean ε, and the sunlight is AM1.5G. The sphere is far smaller than the wavelength, and a value for a range is a mean over photon energy.", "The lowest plasmon is taken as the first energy at which ε₁ rises through zero with an ε₂ under 2, or under 5 if that zero is sharp. The strongest peak of energy loss can lie far higher. Over 8 eV ε₁ often grazes zero, so the plasmon can be many eV wide, and another zero could have counted. Its energy hasn't been tested against measurement."], "values": {"unscreened_plasma_energy_of_free_electrons_eV": 3.69, "least_unscreened_plasma_energy_over_polarisations_eV": 3.38, "polarisation_of_plasmon_and_onset": "across c", "lowest_plasmon_eV": 19.39, "interband_onset_eV": null, "reflectance_percent": {"450 nm": 63, "550 nm": 65, "633 nm": 65, "650 nm": 65}, "permittivity_at_633_nm": {"ε1": -8.7, "ε2": 28}, "interband_ε2": {"0.5 eV": 59, "0.75 eV": 56, "1 eV": 63, "1.25 eV": 54, "1.5 eV": 43, "2 eV": 27, "3 eV": 15, "5 eV": 6.1}, "plasmonic_quality_−ε1/ε2_at_633_nm": 0.31, "colour_CIELAB": {"L*": 84, "a*": 0, "b*": 1, "C*": 1}, "sunlight_absorbed_by_an_opaque_piece_percent": 34, "daylight_through_a_10_nm_film_percent": 16, "width_of_hyperbolic_range_eV": 0.0, "absorption_of_a_small_sphere_in_water_um2_per_um3": {"400 to 700 nm": 12, "700 to 1350 nm": 3.1}, "mean_interband_ε2_from_800_to_2500_nm": 55}, "structure": {"cell": {"a": 4.039, "c": 13.939}, "sites": [["Rh", "2a", 0, 0, 0], ["Rh", "8g", 0, 0.5, 0.132], ["Zn", "4e", 0, 0, 0.2494], ["Sn", "2b", 0, 0, 0.5]], "relaxed_in": "r²SCAN", "starting_structure": "a calculated one from the Alexandria database"}, "ground_state": {"method": "r²SCAN", "program": "dft", "energy_above_hull_meV_per_atom": 65, "magnetic_order": "none"}, "notes_on_the_results": {"notes": ["The free electrons' plasma energy is 3.69 eV (3.8 across c and 3.4 along c). The plasmon is given for light polarised across c, where the crystal conducts best. That polarisation's ε₁ first rises through zero at 0.59 eV, but with an ε₂ of 62 that is too damped to count as a plasmon. The lowest zero that is sharp, or has little loss, is the plasmon at 19.39 eV.", "For light polarised across c, the ε₂ of the transitions between bands is already over 1 at 0.3 eV, the lowest energy that is looked at, so no onset is given. A clear window, in which it stays under 1 just above the plasmon, is looked for only where the plasmon lies under 5 eV.", "At 633 nm, by axis, ε is −3.2 + 26i across c and −20 + 31i along c. Depending on the polarisation, it reflects 60% across c and 73% along c, a contrast of 13 points.", "The absorption of a small sphere of it in water has no strong, clear peak between 0.5 and 5 eV, but rises to 76 μm² per μm³ by 5 eV. The sphere's plasmon needs ε₁ near −3.5 and a small ε₂.", "From 5.56 eV to 6.15 eV, ε₁ is negative for one polarisation and positive for another, and that is the widest of several such stretches. But to count as hyperbolic it has to be larger in size than ε₂ in both, and no such range is 0.05 eV wide. Within that stretch it comes nearest at 5.97 eV, where ε is −0.36 + 5.4i across c and 0.36 + 5.5i along c."]}, "run_times": {"this_property": ["r²SCAN single point with independent-particle optics (8 atoms, 512 k-points, 124 bands, k·p interpolation between the k-points): 1.8 min on 4 vCPUs (Intel Xeon)."]}}